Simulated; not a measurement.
{"formula": "LiMnO4·3H2O", "space_group": "P6_3mc", "property": "relaxed structure and formation energy", "method": {"name": "r²SCAN+rVV10", "program": "dft", "known_error": "On molecular and organic crystals with hydrogen in our tests, none with a Hubbard U, it put 14 formation energies 0.1 eV per atom below their measured enthalpies, and made volumes 5% too small, on average. Its competing phases and elements may have used any of our builds. Put on one zero, their energies agreed within 0.13 meV per atom in nine of ten, but about one magnetic run in fifty ended in another state."}, "notes": ["A learned potential took the relaxation's first steps, and DFT finished it. No distortion of lower symmetry was looked for, except any that an order of spins or orbitals brings, so the crystal may be unstable against one.", "The hull is built from a list of measured and predicted phases of these elements, in the same method. Most of those were relaxed by a learned potential and then loosely by DFT, which in a few left the potential's cell as it was.", "In our tests the cohesive energies of 22 transition metals missed by 0.4 eV per atom on average, and a compound carries its elements' errors in proportion.", "The formation energy leaves out zero-point energy, which matters with so much hydrogen.", "A label such as O1 counts that element's sites, in the structure's order.", "Our list of phases has no other structure of this formula, so none was compared.", "The gap in r²SCAN+rVV10 is typically 20 to 30% too narrow, by our tests."], "values": {"formation_energy_eV_per_atom": -1.271, "energy_above_hull_meV_per_atom": 46, "cohesive_energy_eV_per_atom": 3.87, "band_gap_eV": 2.38, "gap_is_direct": false, "least_direct_gap_eV": 2.41, "density_g_per_cm3": 2.28, "volume_Å3_per_atom": 8.73, "magnetic_order": "none", "dimensions_of_bonding": 1, "is_polar": true, "nearest_neighbours_Å": {"O–H": 0.97, "Mn–O": 1.59, "Li–O": 2.08}, "neighbours": {"Li": "6 O (3 at 2.08 and 3 at 2.09 Å) [LiO₆ octahedron, angles 85 to 95°]", "Mn": "4 O (1 at 1.59 and 3 at 1.60 Å) [MnO₄ tetrahedron]", "O1": "1 Mn at 1.59 Å", "O2": "2 H at 0.97 Å (105° apart) and 2 Li at 2.08 and 2.09 Å (Li–O–Li 78°)", "O3": "1 Mn at 1.60 Å", "H": "1 O at 0.97 Å, facing 1 O at 1.92 Å (O–H···O 164°)"}, "shortest_distances_of_other_pairs_Å": {"Li–Li": 2.62}, "lowest_mixture_of_other_formulas": [{"formula": "H2O", "space_group": "R-3", "share_of_atoms": 0.6, "formation_energy_eV_per_atom": -1.067, "structure_is_from": "the Materials Project"}, {"formula": "Li4Mn5O12", "space_group": "C2/c", "share_of_atoms": 0.233, "formation_energy_eV_per_atom": -2.214, "structure_is_from": "the Materials Project"}, {"formula": "O2", "space_group": "C2/m", "share_of_atoms": 0.1, "formation_energy_eV_per_atom": -0.068, "structure_is_from": "the Materials Project"}, {"formula": "Li2MnO3", "space_group": "C2/m", "share_of_atoms": 0.067, "formation_energy_eV_per_atom": -2.3, "structure_is_from": "the Materials Project"}], "energy_above_that_mixture_meV_per_atom": 46}, "measured": ["Measured: density 2.06 g/cm³."], "structure": {"cell": {"a": 7.6, "c": 5.236}, "sites": [["Li", "2a", 0, 0, 0], ["Mn", "2b", "1/3", "2/3", 0.2407], ["O", "2b", "1/3", "2/3", 0.9378], ["O", "6c", 0.1233, 0.8767, 0.7491], ["O", "6c", 0.4481, 0.5519, 0.3411], ["H", "12d", 0.0663, 0.3357, 0.763]], "relaxed_in": "r²SCAN+rVV10", "before_relaxation": {"source": "a calculated one from the Materials Project", "space_group": "P6_3mc", "cell": {"a": 7.77, "c": 5.65}, "sites": [["Li", "2a", 0, 0, 0], ["Mn", "2b", "1/3", "2/3", 0.217], ["O", "2b", "1/3", "2/3", 0.9323], ["O", "6c", 0.1217, 0.8783, 0.7505], ["O", "6c", 0.4474, 0.5526, 0.3102], ["H", "12d", 0.0652, 0.3316, 0.7615]]}}, "notes_on_the_results": {"notes": ["Through its 6 O, Li shares faces with 2 Li. Through its 4 O, Mn shares no corner.", "The strongest bonds, judged by their lengths, form chains and separate MnO₄ groups, and the shortest contact between those is O–H at 1.92 Å. Between atoms other than H it is O–O at 2.86 Å.", "The formation energy is relative to bcc Li, antiferromagnetic δ-Mn (lower in r²SCAN+rVV10 than its usual form), O₂ molecules and H₂ molecules.", "No lower state came from starting with parallel or opposed spins.", "The band gap is indirect, from K to a point near k = (0, 0, 0.29). The least direct gap lies at Γ. Here k is in the reciprocal axes of the conventional cell."]}, "run_times": {"relaxation_and_ground_state": ["r²SCAN+rVV10 single point, 2 runs (30 atoms, 36 k-points): 14 s (light settings) and 33 s (spin-polarised) on 4 vCPUs (AMD EPYC).", "r²SCAN+rVV10 single point, 5 runs (spin-polarised, light settings): from 9 s (30 atoms, 80 k-points) to 23 s (60 atoms, 40 k-points) on 16 vCPUs, summing to 65 s.", "r²SCAN+rVV10 relaxation, 3 runs (30 atoms): from 8 s (45 k-points, 2 steps) to 16 s (36 k-points, 10 steps) on 16 vCPUs (AMD EPYC), summing to 34 s.", "r²SCAN+rVV10 single point with band energies (30 atoms, 45 k-points, bands at 37 k-points): 18 s on 16 vCPUs (Intel Xeon).", "r²SCAN+rVV10 single point with band energies (30 atoms, 45 k-points, bands at 12 k-points): 15 s on 4 vCPUs (AMD EPYC).", "Together these used 35 vCPU-minutes."]}}